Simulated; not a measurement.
{"formula": "EuAgAs", "space_group": "P6_3/mmc", "property": "electric field gradients and quadrupole couplings", "method": {"name": "r²SCAN", "program": "dft", "known_error": "In our tests on 74 crystals, none a known magnet or with a U, 83 quadrupole couplings lay typically 10% from the measured ones, but small ones can be far off, and in four salts with nearly degenerate d orbitals Fe's Mössbauer splittings were mostly 1.6 to 3 times too large."}, "notes": ["The gradients are for atoms at rest. Vzz is the tensor's principal value of largest size. A coupling is the size of eQVzz/h, for the isotope's tabulated quadrupole moment Q (Stone, IAEA, INDC(NDS)-0833, 2021).", "Spin–orbit coupling is left out, which can move the gradients at and beside Eu. In our tests it moved some heavy elements' by next to nothing, and Bi's in Bi₂Se₃ by over half.", "We haven't compared a gradient at Eu with measurement, so the known error doesn't cover it.", "The gradients are those of the magnetic state, whose order, uneven filling of the orbitals or slight distortion can give a site a gradient or an asymmetry that the structure's symmetry forbids. Where it makes a site's atoms differ, the largest is given. An NQR line leaves out the hyperfine field of that order, which would split it.", "The remaining notes are on the crystal's structure and ground state.", "r²SCAN can make the volume of a compound of divalent Eu 5% too small.", "r²SCAN can choose the wrong magnetic order in a metal."], "caution": "Some of these results are doubtful; see the notes after them.", "structure": {"cell": {"a": 4.515, "c": 8.039}, "sites": [["Eu", "2a", 0, 0, 0], ["Ag", "2c", "1/3", "2/3", 0.25], ["As", "2d", "1/3", "2/3", 0.75]], "relaxed_in": "r²SCAN", "starting_structure": "a measured one from the Crystallography Open Database"}, "values": {"sites": {"Eu": {"Vzz_1e21_V_per_m2": 0.46, "asymmetry": 0.0, "isotope": "151Eu", "quadrupole_coupling_size_MHz": 10.1, "highest_NQR_line_MHz": 3.03}, "Ag": {"Vzz_1e21_V_per_m2": 17.0, "asymmetry": 0.0}, "As": {"Vzz_1e21_V_per_m2": -9.88, "asymmetry": 0.0, "Vzz_axis": "along c", "isotope": "75As", "quadrupole_coupling_size_MHz": 74.3, "highest_NQR_line_MHz": 37.2}}}, "ground_state": {"method": "r²SCAN", "program": "dft", "energy_above_hull_meV_per_atom": 0, "magnetic_order": "ferromagnetic"}, "notes_on_the_results": {"notes": ["By Löwdin's projections, As's p orbital along the axis of Vzz holds 1.45 electrons, and the two across it 1.31 each on average. These counts move charge from anions to cations, so they compare only between sites with like neighbours, and to about 0.03 electron. In our tests an imbalance of under 0.2 electron followed the gradient poorly.", "At Eu and Ag, a coarser mesh of k-points may change the gradient by up to a quarter, or by 0.04 × 10²¹ V/m² where it is small.", "The remaining notes are on the crystal's structure and ground state.", "r²SCAN puts europium's filled 4f states too high, which often closes a gap, and then makes its magnetic order unreliable. In that functional the crystal's electrons nearly fill whole bands, so the real one may well be a semiconductor."]}, "run_times": {"this_property": ["r²SCAN single point with electric field gradients, 2 runs (6 atoms, spin-polarised): 29 s (1,568 k-points) and 40 s (3,240 k-points) on 16 vCPUs (AMD EPYC).", "r²SCAN single point (6 atoms, 864 k-points, spin-polarised): 57 s on 4 vCPUs (AMD EPYC).", "Together these used 22 vCPU-minutes."]}}